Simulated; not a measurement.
{"formula": "KMnBi", "space_group": "P4/nmm", "property": "band gap", "method": {"name": "HSE06, without phonons or spin–orbit coupling", "program": "dft", "known_error": "In our tests on 44 magnetic insulators of 3d metals, HSE06 missed the measured gap, mostly an edge of absorption, by 0.7 eV on average, and was usually too wide."}, "notes": ["Spin–orbit coupling, which is left out, may narrow or close this gap.", "In our tests on 266 insulators with bismuth, it took 0.45 eV off the gap in the median, and up to 1.7.", "HSE06 with spin–orbit coupling isn't set up here for magnets.", "The remaining notes are on the crystal's structure and ground state.", "The ground state's two gaps alone don't show whether spin–orbit coupling has inverted the bands.", "r²SCAN+rVV10 can choose the wrong magnetic order, or give one to a crystal that really has none."], "values": {"band_gap_eV": 1.2, "gap_type": "direct", "valence_top_at": "Γ", "conduction_bottom_at": "Γ", "least_direct_gap_eV": 1.2, "band_gap_with_spin_orbit_eV": null}, "structure": {"origin_choice": 2, "cell": {"a": 4.718, "c": 8.254}, "sites": [["K", "2c", 0.25, 0.25, 0.346], ["Mn", "2a", 0.75, 0.25, 0], ["Bi", "2c", 0.25, 0.25, 0.8011]], "relaxed_in": "r²SCAN+rVV10", "starting_structure": "a calculated one from the Materials Project"}, "ground_state": {"method": "r²SCAN+rVV10", "program": "dft", "energy_above_hull_meV_per_atom": 0, "band_gap_eV": 0.93, "band_gap_with_spin_orbit_eV": 0.64, "magnetic_order": "antiferromagnetic"}, "notes_on_the_results": {"notes": ["The valence bands are as high at Z, to within 0.01 eV."]}, "run_times": {"this_property": ["HSE06 single point with band energies (6 atoms, 75 k-points, bands at 4 k-points, spin-polarised): 32 s on 16 vCPUs (AMD EPYC).", "HSE06 single point (6 atoms, 75 k-points, spin-polarised): 23 s on 16 vCPUs (AMD EPYC).", "Together these used 15 vCPU-minutes."]}}